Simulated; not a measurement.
{"formula": "Ba2Sr4Pd", "space_group": "P2/m", "property": "Bader charges", "method": {"name": "r²SCAN, with Bader's analysis of the density", "program": "our DFT code", "known_error": "In our tests on over 100 crystals, our DFT code's and VASP's mean charges of an element differed by 0.01 e in the median, and by about 0.3 e at most, in perchlorates, where our DFT code's match a calculation with all the electrons."}, "notes": ["Sites are numbered by element in the order of the structure's list, and are given only where an element's atoms differ by 0.05 e or more.", "A Bader charge is not an oxidation state: in a salt it's usually smaller, and in an alloy it also counts how the atoms share the space.", "Our own script averages the atoms' charges, and gives any maximum of the density on a bond between two like atoms of a non-metal or metalloid to those atoms.", "Electrons between the atoms, as in an electride, count as an atom's unless the density has a maximum there.", "The remaining notes are on the crystal's structure and ground state.", "r²SCAN can give a metal moments that are too large, or that the real one lacks, and can choose the wrong order."], "caution": "The crystal's structure or ground state is in some doubt; see the notes after the results.", "values": {"mean_charges_e": {"Ba": -0.22, "Sr": 0.68, "Pd": -2.26}, "charges_of_unlike_sites_e": {"Sr1": 0.88, "Sr2": 0.47}, "mean_basin_volumes_Å3": {"Ba": 69.1, "Sr": 43.1, "Pd": 54.0}}, "structure": {"cell": {"a": 7.858, "b": 4.246, "c": 11.369, "beta": 106.03}, "sites": [["Ba", "2m", 0.2552, 0, 0.5071], ["Sr", "2m", 0.1222, 0, 0.8531], ["Sr", "2n", 0.3688, 0.5, 0.179], ["Pd", "1b", 0, 0.5, 0]], "relaxed_in": "r²SCAN", "starting_structure": "a calculated one from the Alexandria database"}, "ground_state": {"method": "r²SCAN", "program": "our DFT code", "energy_above_hull_meV_per_atom": 59, "magnetic_order": "ferromagnetic", "kind_of_order_is_decided_in_this_method": false}, "notes_on_the_results": {"notes": ["The remaining notes are on the crystal's structure and ground state.", "The magnetic order is undecided, since a rougher run with opposed spins, which are slight within the atomic spheres, ended near or below parallel spins and wasn't followed up."]}, "run_times": {"this_property": ["Our DFT code, r²SCAN single point with Bader charges, 2 runs (7 atoms, 280 k-points, spin-polarised): 2.2 to 10 min each on 16 vCPUs (AMD EPYC)."]}}